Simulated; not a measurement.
{"formula": "Ca2PbBr6", "space_group": "C2/m", "property": "effective masses", "method": {"name": "r²SCAN+rVV10 without spin–orbit coupling or phonons, as the bare bands' conductivity masses, averaged over each edge's carriers at 300 K", "program": "The DFT code and BoltzTraP2 26.3.1", "known_error": "Without spin–orbit coupling, masses in compounds of Tl, Pb, Bi, Po or At can be far off, and in our tests on two lead chalcogenides were about four times the measured ones or more."}, "notes": ["A carrier's mass is the harmonic mean over directions.", "The distance to the next band is the least at one k-point, among the states within 0.1 eV of the edge.", "Spin–orbit coupling on its heavy atoms can change the masses markedly.", "Coordinates of k are in the reciprocal axes of the conventional cell.", "The remaining notes are on the crystal's structure and ground state.", "Without spin–orbit coupling, the gap in r²SCAN+rVV10 of a halide of Tl or Pb is typically about 10% too narrow.", "With spin–orbit coupling a gap in r²SCAN+rVV10 is usually too narrow, so it needn't be nearer the real one than the gap without."], "structure": {"cell": {"a": 17.56, "b": 4.281, "c": 8.016, "beta": 96.21}, "sites": [["Ca", "4i", 0.3323, 0, 0.6618], ["Pb", "2a", 0, 0, 0], ["Br", "4i", 0.172, 0, 0.0943], ["Br", "4i", 0.1673, 0, 0.5836], ["Br", "4i", 0.4975, 0, 0.7333]], "relaxed_in": "r²SCAN+rVV10", "starting_structure": "a calculated one from the Alexandria database"}, "values": {"electron_mass_mₑ": 0.96, "electron_masses_by_direction_mₑ": {"along b": 0.37, "at 5° from c": 2.6, "at 5° from the normal to the bc plane": 19}, "electron_mass_within_layers_mₑ": 0.7, "electron_density_of_states_mass_mₑ": 2.3, "effective_density_of_conduction_states_at_300_K_per_cm3": 8.8e+19, "conduction_bottom_at": "zone-boundary point k = (0, 0, 0.5)", "distance_to_the_next_conduction_band_eV": 0.54, "hole_mass_mₑ": 1.8, "hole_masses_by_direction_mₑ": {"along c": 0.88, "along b": 2.1, "normal to the bc plane": 27}, "hole_mass_within_layers_mₑ": 2.1, "hole_density_of_states_mass_mₑ": 4.0, "effective_density_of_valence_states_at_300_K_per_cm3": 2e+20, "valence_top_at": "near k = (0.94, 0.15, −0.51)", "distance_to_the_next_valence_band_eV": 0.53}, "ground_state": {"method": "r²SCAN+rVV10", "program": "dft", "energy_above_hull_meV_per_atom": 13, "magnetic_order": "none"}, "run_times": {"this_property": ["r²SCAN+rVV10 single point with band energies, 5 runs (9 atoms, 36 k-points): from 7 s (bands at 258 k-points) to 12 s (bands at 320 k-points) on 16 vCPUs (AMD EPYC), summing to 46 s.", "r²SCAN+rVV10 single point with band energies (9 atoms, 36 k-points, bands at 1 k-point): 8 s on 4 vCPUs (AMD EPYC).", "BoltzTraP2, band interpolation and Boltzmann transport (9 atoms, 2 bands, 557 irreducible k-points): 5 s on 4 vCPUs (Intel Xeon).", "Together these used 13 vCPU-minutes."]}}